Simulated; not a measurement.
{"formula": "Mg2Pt3Al5", "space_group": "Cmc2_1", "property": "orbital make-up of the electronic states", "method": {"name": "r²SCAN, with Löwdin's projections of the states", "program": "our DFT code", "known_error": "In our tests on 61 crystals, our DFT code and VASP agreed within 0.05 eV on a centre and 1 point on a share nine times in ten, but another choice of orbitals often changes a share by 10 to 60% of itself, and typically moves a centre by 0.1 eV, or by 0.3 for an early metal's d and 0.7 for a metal's p."}, "notes": ["Our DFT code projects the states on free atoms' orbitals, made orthogonal by Löwdin's method, and our own script averages over energy, so counts and shares are approximate.", "A shell's centre is the mean energy of the middle 80% of its filled states, over all its element's atoms, and its marks are the means around their 10% and 90% points. Its count includes its share of the bonds, so a formally empty shell has one too.", "Energies are from the Fermi level, and states are counted down to −12 eV, or −17 for Al 3p. A shell may have gaps between its marks, so its centre is a mean and needn't be a level. Weight in a distant band can pull a mark far out, and the centre too.", "Densities of states are of both spins, and are converged to about 5%, except beside narrow peaks and in dips. Those at the Fermi level are averaged over about 0.1 eV, so beside a steep edge they take in its tail.", "The rest of the states lies in shells that aren't named, such as most elements' outer s, or in no orbital, as between the atoms. Most metals' empty p shells aren't projected on, so their neighbours' counts and shares take in part of that weight.", "These states are calculated without spin–orbit coupling, which would split Pt 5d."], "values": {"filled_shells": {"Pt 5d": {"electrons_per_atom": 9.1, "centre_eV": -4.34, "lower_mark_eV": -5.9, "upper_mark_eV": -2.8}, "Al 3p": {"electrons_per_atom": 2.4, "centre_eV": -3.96, "lower_mark_eV": -7.9, "upper_mark_eV": -0.6}}, "states_at_the_fermi_level_per_eV_per_atom": 0.3, "mean_states_per_eV_per_atom_in_ranges_from_the_fermi_level": {"−1.5 to 0 eV": 0.34, "−0.3 to 0 eV": 0.31, "0 to 0.3 eV": 0.32, "0 to 1.5 eV": 0.28}, "shares_at_the_fermi_level_percent": {"Al 3p": 58, "Pt 5d": 16, "the rest": 26}, "states_at_the_fermi_level_per_eV_per_atom_of_its_element": {"Pt 5d": 0.16, "Al 3p": 0.36}}, "structure": {"cell": {"a": 4.16, "b": 24.26, "c": 6.573}, "sites": [["Mg", "4a", 0, 0.0254, 0], ["Mg", "4a", 0, 0.316, 0.1554], ["Pt", "4a", 0, 0.1175, 0.7706], ["Pt", "4a", 0, 0.2764, 0.6855], ["Pt", "4a", 0, 0.4591, 0.7925], ["Al", "4a", 0, 0.0946, 0.3936], ["Al", "4a", 0, 0.2053, 0.9728], ["Al", "4a", 0, 0.2099, 0.3895], ["Al", "4a", 0, 0.3771, 0.5485], ["Al", "4a", 0, 0.4406, 0.1731]], "relaxed_in": "r²SCAN", "starting_structure": "a calculated one from the Alexandria database"}, "ground_state": {"method": "r²SCAN", "program": "our DFT code", "energy_above_hull_meV_per_atom": 81, "magnetic_order": "none"}, "notes_on_the_results": {"notes": ["Within 1.5 eV of the Fermi level the density of states, per eV and atom and averaged over about 0.1 eV, is highest (0.36) at −1.10 eV. Within 1.5 eV of the Fermi level it is lowest (0.20) at the upper end of that range."]}, "run_times": {"this_property": ["Our DFT code, r²SCAN single point with density of states (20 atoms, 486 k-points, 2,560-point k-mesh for the density of states): 3.4 min on 16 vCPUs (AMD EPYC)."]}}